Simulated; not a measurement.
{"formula": "CdAl4As4S", "space_group": "R3m", "property": "band gap under pressure", "method": {"name": "r²SCAN, from cells of slightly less and more volume with the shape and atoms relaxed, at 0 K", "program": "dft", "known_error": "In our tests of r²SCAN on nine mostly stiff crystals without moments, the gap's dE/d ln V was on average 1.0 eV from the measured one and its dE/dP 7 meV per GPa, though a soft crystal's error per GPa can be many times that."}, "notes": ["The remaining notes are on the crystal's structure and ground state.", "The gap in r²SCAN is typically 20 to 30% too narrow, by our tests."], "caution": "Some of these results are doubtful; see the notes after them.", "values": {"gap_slope_with_pressure_meV_per_GPa": null, "gap_slope_with_log_volume_eV": null, "least_direct_gap_slope_with_log_volume_eV": -5.4, "hydrostatic_bulk_modulus_GPa": 72.6}, "structure": {"cell": {"a": 4.029, "c": 49.658}, "sites": [["Cd", "3a", 0, 0, 0], ["Al", "3a", 0, 0, 0.1995], ["Al", "3a", 0, 0, 0.4012], ["Al", "3a", 0, 0, 0.5988], ["Al", "3a", 0, 0, 0.8002], ["As", "3a", 0, 0, 0.1498], ["As", "3a", 0, 0, 0.549], ["As", "3a", 0, 0, 0.7505], ["As", "3a", 0, 0, 0.948], ["S", "3a", 0, 0, 0.3555]], "relaxed_in": "r²SCAN", "starting_structure": "a calculated one, made by putting other elements into a structure from the Materials Project or the Crystallography Open Database and relaxing it with the learned potential PET-OMat"}, "ground_state": {"method": "r²SCAN", "program": "dft", "energy_above_hull_meV_per_atom": 0, "band_gap_eV": 1.96, "magnetic_order": "none"}, "notes_on_the_results": {"notes": ["With 2% less and more volume (steps of 0.02 in ln V), and the shape and atoms relaxed, the pressure changes by +1.51 and −1.39 GPa, which is a bulk modulus of 72.6 GPa. Each 1% of volume changes a by 0.34% and c by 0.31%.", "The r²SCAN gap changes by −32 meV when squeezed and by −17 meV when stretched. Those make no single slope, as the bottom of the conduction bands moves to another k-point when stretched. The squeezed side alone gives a dE/d ln V of 1.61 eV and the stretched side −0.85, and neither counts as a result.", "The least direct gap changes by +106 meV when squeezed and by −110 meV when stretched, so its dE/d ln V is −5.40 eV and its dE/dP is 74.3 meV per GPa."]}, "run_times": {"this_property": ["r²SCAN relaxation in a fixed cell, 5 runs (10 atoms, 196 k-points): from 5 s (1 step) to 22 s (5 steps) on 16 vCPUs, summing to 55 s.", "r²SCAN single point with band energies, 3 runs (10 atoms, 49 k-points, bands at 19 k-points): 6 s each on 4 vCPUs (AMD EPYC), summing to 18 s.", "Together these used 16 vCPU-minutes."]}}